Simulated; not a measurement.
{"formula": "VSbF5", "space_group": "C2/c", "property": "magnetic ground state among collinear orders", "method": {"name": "r²SCAN+U (U = 1 eV on V)", "program": "dft", "known_error": "On oxides and halides with a U in our tests, it told rightly whether a magnet has a net moment or is an antiferromagnet in 158 of 184, missed measured ordered moments by 0.3 μB on average, and gave an order to 10 of 11 that really have none. Its competing phases and elements may have used any of our builds. Put on one zero, their energies agreed within 0.13 meV per atom in nine of ten, but about one magnetic run in fifty ended in another state."}, "notes": ["The moments are spins alone, and a site's is that within a sphere whose radius is about 0.4 of its atom's shortest bond.", "The values with spin–orbit coupling rest on a further run, with no atom moved and the spins started along c. All the others leave it out.", "In our tests on five chlorides and bromides, the gap in r²SCAN with a U was up to 1.5 eV too narrow. We have tested no fluoride, whose gap may be several eV too narrow."], "caution": "Some of these results are doubtful; see the notes after them.", "structure": {"cell": {"a": 8.434, "b": 6.785, "c": 7.943, "beta": 110.19}, "sites": [["V", "4a", 0, 0, 0], ["Sb", "4e", 0, 0.4957, 0.25], ["F", "4e", 0, 0.0688, 0.25], ["F", "8f", 0.0486, 0.3025, 0.5902], ["F", "8f", 0.2438, 0.4342, 0.9092]], "relaxed_in": "r²SCAN+U (U = 1 eV on V)", "starting_structure": "a calculated one from the Alexandria database"}, "values": {"magnetic_order": "antiferromagnetic", "kind_of_order_is_decided_in_this_method": true, "net_moment_μB_per_formula_unit": 0.0, "site_moments_μB": {"V": [2.24, -2.24]}, "with_spin_orbit": {"sizes_of_spin_moments_μB": {"V": 2.24}}, "without_it_on_the_same_k_points": {"sizes_of_spin_moments_μB": {"V": 2.25}}, "list_of_orders": [{"order": "spins opposed in all of the V–V pairs at 3.97 Å and half at 5.41 Å", "energy_meV_per_magnetic_atom": -7.4}, {"order": "spins opposed in all of the V–V pairs at 3.97 Å and all at 5.41 Å", "energy_meV_per_magnetic_atom": -7.3}, {"order": "the ground state's order (spins opposed in all of the V–V pairs at 3.97 Å and none at 5.41 Å)", "energy_meV_per_magnetic_atom": -7.3}, {"order": "spins opposed in half of the V–V pairs at 3.97 Å and none at 5.41 Å", "energy_meV_per_magnetic_atom": -3.6}, {"order": "parallel spins", "energy_meV_per_magnetic_atom": 0}]}, "ground_state": {"method": "r²SCAN+U", "program": "dft", "energy_above_hull_meV_per_atom": 135}, "notes_on_the_results": {"notes": ["By their coarse meshes of k-points, the list's energies can be several meV off.", "Spins are opposed in all of the V–V pairs at 3.97 Å and in none at 5.41 Å. The spins form alternating (001) layers, 3.7 Å apart. The pairs that F bridges at over 140° are V–F–V at 3.97 Å (154°), all opposed.", "This is the lowest state found from nine collinear starts. The list's distances and energies, per V, are from rougher runs with fewer k-points, on the structure relaxed from parallel spins. With the full k-points, and relaxed only where that promised a gain, this state lies 7.3 meV per V below parallel spins. Relaxing this order promised next to no gain, so its structure is the one to which the parallel start relaxed. The order that is lowest in the list has no final run to set against this one, so the pattern of the opposed spins is in doubt. The list leaves out further states, from −3.3 up."]}}